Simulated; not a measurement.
{"formula": "CsCu2I3", "space_group": "Cmcm", "property": "dielectric response", "method": {"name": "r²SCAN perturbation theory for the field, and r²SCAN+rVV10 finite displacements for the vibrations, at 0 K", "program": "dft"}, "notes": ["Our six compounds of Cu had electronic permittivities 15 to 38% too high.", "The indices and the reflectance, at normal incidence, hold well below the gap and above the vibrations, and the polarisability is by Clausius and Mossotti's relation. A single permittivity is a mean over directions, and the single index and the reflectance follow from the mean electronic permittivity. The principal indices are listed lowest first, and the birefringence is their spread.", "Tensors have x along a and y in the plane of a and b, and a Born tensor is that of the atom at its site's listed position, with a row for each direction of the field. An element's sites are numbered in the structure's order.", "The listed frequencies are harmonic, at Γ and transverse, with each degenerate set given once, and a negative one is imaginary. Stability away from Γ wasn't calculated.", "The values leave out spin–orbit coupling.", "The remaining notes are on the crystal's structure and ground state.", "r²SCAN binds monovalent Cu in halides too weakly against divalent Cu and the metal, by 0.3 to 0.5 eV for each Cu atom in our tests against measurement. So it makes the real CuCl, CuBr and CuI unstable, and halides with less Cu too stable.", "r²SCAN+rVV10 puts Cu's and Ag's filled d levels too high, so such a compound's gap is typically 1 to 2 eV too narrow, and can close."], "values": {"static_permittivity": null, "electronic_permittivity": 4.2, "ionic_permittivity": null, "refractive_index": 2.05, "principal_refractive_indices": [2.02, 2.029, 2.098], "birefringence": 0.078, "reflectance_below_the_gap": 0.118, "electronic_polarisability_Å3_per_formula_unit": 25.0, "static_permittivity_tensor": null, "electronic_permittivity_tensor": [[4.12, 0, 0], [0, 4.08, 0], [0, 0, 4.4]], "born_charges_e": [{"site": "Cs", "mean": 1.44, "tensor": [[1.48, 0, 0], [0, 1.41, 0], [0, 0, 1.43]]}, {"site": "Cu", "mean": 0.91, "tensor": [[0.79, 0, 0], [0, 0.79, -0.11], [0, -0.02, 1.16]]}, {"site": "I1", "mean": -0.96, "tensor": [[-0.72, 0, 0], [0, -0.95, 0], [0, 0, -1.19]]}, {"site": "I2", "mean": -1.15, "tensor": [[-1.17, -0.26, 0], [-0.3, -1.02, 0], [0, 0, -1.28]]}], "infrared_active_frequencies_cm-1": [-31, 35, 42, 48, 49, 56, 65, 101, 109, 129, 135, 142, 157], "permittivity_that_each_adds": null, "other_optical_frequencies_cm-1": [-34, 13, 32, 45, 50, 52, 53, 57, 67, 70, 71, 93, 111, 115, 117, 127, 130, 139, 144, 152], "highest_polar_longitudinal_frequency_cm-1": 158}, "structure": {"cell": {"a": 10.077, "b": 13.066, "c": 6.178}, "sites": [["Cs", "4c", 0, 0.1625, 0.25], ["Cu", "8e", 0.3709, 0, 0], ["I", "4c", 0, 0.63, 0.25], ["I", "8g", 0.2219, 0.8846, 0.25]], "relaxed_in": "r²SCAN+rVV10", "starting_structure": "a measured one from the Crystallography Open Database"}, "ground_state": {"method": "r²SCAN+rVV10", "program": "dft", "energy_above_hull_meV_per_atom": 6, "magnetic_order": "none"}, "notes_on_the_results": {"notes": ["The static permittivity is too unsure to count as a result. A vibration at Γ is imaginary, at 34i cm⁻¹, so in r²SCAN+rVV10 the crystal would distort, unless zero-point motion or heat holds it. The ions' response holds only at a minimum. Moving the atoms along the vibration at 34i cm⁻¹ would lower the space group to P2_1/m. From the electrons and the real vibrations alone, the static permittivity would be 7.05 along a, 8.28 along b and 6.79 along c, with a mean of 7.38.", "The lowest optical vibration's kinetic energy is 54% Cu and 42% I, and the highest one's 56% I and 44% Cu.", "By site, the lowest vibration's kinetic energy is 54% Cu, 25% I2 and 17% I1.", "The structure's symmetry forbids piezoelectricity."], "on_the_method": {"known_error": "In our tests against measurements, in r²SCAN, electronic permittivities under 5, in transition metals' compounds, were typically 10% off (4 crystals)."}}, "run_times": {"this_property": ["r²SCAN+rVV10 finite-difference Γ-point phonons with their ground state (12 atoms, 48 k-points): 77 s on 16 vCPUs (AMD EPYC).", "r²SCAN DFPT permittivity and Born charges with their ground state (12 atoms, 48 k-points, further k-points of its own for the field's response): 24 s on 16 vCPUs (AMD EPYC).", "Together these used 27 vCPU-minutes."]}}